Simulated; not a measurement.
{"formula": "CaRuGe2", "space_group": "P2_1/m", "property": "relaxed structure and formation energy", "method": {"name": "r²SCAN", "program": "dft", "known_error": "On alloys and other crystals with few anions or none in our tests, it missed measured formation enthalpies by 0.05 eV per atom and volumes by 1.5% on average. Its competing phases and elements may have used any of our builds. Put on one zero, their energies agreed within 0.13 meV per atom in nine of ten, but about one magnetic run in fifty ended in another state."}, "notes": ["A learned potential took the relaxation's first steps, and DFT finished it. No distortion of lower symmetry was looked for, except any that an order of spins or orbitals brings, so the crystal may be unstable against one.", "The hull is built from a list of measured and predicted phases of these elements, in the same method. Most of those were relaxed by a learned potential and then loosely by DFT, which in a few left the potential's cell as it was.", "In our tests the cohesive energies of 22 transition metals missed by 0.4 eV per atom on average, and a compound carries its elements' errors in proportion.", "The states at the Fermi level are averaged over about 0.1 eV.", "A label such as Ge1 counts that element's sites, in the structure's order.", "The formation energy is relative to fcc Ca, hcp Ru and diamond Ge.", "Our list of phases has no other structure of this formula, so none was compared."], "structure": {"cell": {"a": 4.625, "b": 4.142, "c": 8.46, "beta": 102.54}, "sites": [["Ca", "2e", 0.083, 0.25, 0.2016], ["Ru", "2e", 0.3781, 0.25, 0.6146], ["Ge", "2e", 0.4645, 0.25, 0.9062], ["Ge", "2e", 0.8242, 0.25, 0.5128]], "relaxed_in": "r²SCAN", "before_relaxation": {"source": "a calculated one from the Alexandria database", "space_group": "P2_1/m", "cell": {"a": 4.627, "b": 4.312, "c": 8.418, "beta": 103.83}, "sites": [["Ca", "2e", 0.0984, 0.25, 0.2022], ["Ru", "2e", 0.3796, 0.25, 0.6112], ["Ge", "2e", 0.4593, 0.25, 0.9059], ["Ge", "2e", 0.8203, 0.25, 0.5039]]}}, "values": {"formation_energy_eV_per_atom": -0.531, "energy_above_hull_meV_per_atom": 30, "cohesive_energy_eV_per_atom": 4.57, "band_gap_eV": 0.0, "states_at_fermi_level_per_eV_per_atom": 0.41, "unenhanced_sommerfeld_coefficient_mJ_per_K2_per_mol_of_atoms": 0.97, "density_g_per_cm3": 6.01, "volume_Å3_per_atom": 19.78, "magnetic_order": "none", "dimensions_of_bonding": 3, "is_polar": false, "nearest_neighbours_Å": {"Ru–Ge": 2.4, "Ca–Ge": 3.12}, "neighbours": {"Ca": "9 Ge at 3.12 to 3.37 Å, 5 Ru (2 at 3.35, 1 at 3.46 and 2 at 3.56 Å) and 2 Ca at 3.92 Å [1 more Ge at 3.84 Å]", "Ru": "5 Ge at 2.40 to 2.52 Å, 2 Ru at 3.20 Å and 5 Ca (2 at 3.35, 1 at 3.46 and 2 at 3.56 Å)", "Ge1": "1 Ru at 2.41 Å, 2 Ge at 2.59 Å and 6 Ca at 3.21 to 3.37 Å", "Ge2": "4 Ru (1 at 2.40, 2 at 2.43 and 1 at 2.52 Å), 2 Ge at 2.67 Å and 3 Ca (1 at 3.12 and 2 at 3.14 Å)"}, "lowest_mixture_of_other_formulas": [{"formula": "CaGe", "space_group": "Cmcm", "share_of_atoms": 0.375, "formation_energy_eV_per_atom": -0.757, "structure_is_from": "the Materials Project"}, {"formula": "Ru2Ge3", "space_group": "Pbcn", "share_of_atoms": 0.312, "formation_energy_eV_per_atom": -0.326, "structure_is_from": "the Materials Project"}, {"formula": "CaRu2Ge2", "space_group": "I4/mmm", "share_of_atoms": 0.312, "formation_energy_eV_per_atom": -0.56, "structure_is_from": "the Materials Project"}], "energy_above_that_mixture_meV_per_atom": 30}, "notes_on_the_results": {"notes": ["No lower state came from starting with parallel or opposed spins."]}, "run_times": {"relaxation_and_ground_state": ["The learned potential PET-MAD, first guess at the structure, which DFT may not use (8 atoms): 9 s on 4 vCPUs (Intel Xeon).", "r²SCAN single point, 7 runs (8 atoms): from 11 s (224 k-points, light settings) to 25 s (224 k-points, spin-polarised, light settings) on 4 vCPUs (AMD EPYC), summing to 1.9 min.", "r²SCAN single point, 5 runs: from 8 s (8 atoms, 528 k-points) to 17 s (16 atoms, 112 k-points, spin-polarised, light settings) on 16 vCPUs (AMD EPYC), summing to 67 s.", "r²SCAN relaxation (8 atoms, 240 k-points, 7 steps): 17 s on 16 vCPUs (AMD EPYC).", "r²SCAN single point with band energies (8 atoms, 280 k-points, bands at 384 k-points): 16 s on 16 vCPUs (AMD EPYC).", "Together these used 35 vCPU-minutes."]}}